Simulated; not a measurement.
{"material": "Fm-3m VH₂(111) on P4₂/mnm TaO₂(100)", "family": "joints between two conductors", "design": {"substrate": "TaO2", "film": "VH2", "fit": 1}, "method": "One abrupt interface between two stoichiometric slabs in vacuum, at 0 K, with the film strained to the substrate. Indices are on the axes of each space group's standard setting. Each crystal was relaxed beforehand in r²SCAN+rVV10 in VASP. The learned potential PET-MAD ranked its faces and endings, and with D3 chose the arrangement, and but for magnetic metals and some other magnets set the film's thinning and inner displacements and each slab's far face, which DFT holds as they are. r²SCAN+rVV10 in our DFT code (PAW, 480 eV, dipole correction) relaxed up to 6 Å on each side of the interface, and the same atoms of each slab alone, for up to three pairs of endings. The values are those of the pair with the highest work of separation less the cost of its two cuts, which is the potential's less what the bare slabs gain in DFT.", "check_against_measurements": {"summary": "The works were compared with published values for 30 pairs. The 6 pairs of solid elements, whose values rest on estimated surface energies, were 0.27 J/m² off (root mean square), but the 24 of a metal on a carbide, nitride or boride, mostly measured as liquid drops and then raised by 28% (the median by which the solid metals' calculated surface energies exceed their liquids' measured surface tensions), were 1.3 J/m² too high on average, and their differences hardly beat predicting none (1.15 against 1.26 J/m²). The work functions of 41 faces, nearly all of elements, were 0.31 eV off, and 0.11 eV too low on average. Works between other compounds, and the distance, are unchecked. About a fifth of the library was added after this comparison: most of its magnets, ordered alloys and semimetals, every crystal of over 24 atoms, and those with Pr, Nd or a noble gas.", "properties": {"work of separation": {"bar": "missed, with an error in a change of 1.18 J/m², against a bar of 0.45 and 1.44 for predicting no change", "least_change_taken_as_resolved": "1.45 J/m²"}, "contact potential": {"bar": "missed, with an error in a change of 0.41 eV, against a bar of 0.30 and 0.82 for predicting no change", "least_change_taken_as_resolved": "0.45 eV"}}}, "warnings": ["VH₂ is taken to have no magnetic order, and so has no spin here, whether or not r²SCAN would give it a moment.", "Nothing tests how far the two crystals would react in time, or whether this interface could be grown. Other faces, endings or oxygen contents can give very different values."], "substrate": {"formula": "TaO2", "space_group": "P4_2/mnm", "lattice_lengths_A": [4.948, 4.948, 2.853], "face": "(100)", "cells_in_the_ending": 1, "outer_planes_before_relaxing": "O, Ta at 1.1 Å, O at 2.1 Å, O at 2.5 Å", "on_the_relaxed_bare_face": "each element's outermost atom lies at a depth of 0.0 Å for O and 1.0 Å for Ta", "bare_work_function_eV": 4.34}, "film": {"formula": "VH2", "space_group": "Fm-3m", "lattice_lengths_A": [4.182, 4.182, 4.182], "face": "(111)", "cells_in_the_ending": 1, "outer_planes_before_relaxing": "H, V at 0.6 Å, H at 1.2 Å, H at 2.4 Å", "on_the_relaxed_bare_face": "each element's outermost atom lies at a depth of 0.0 Å for H and 0.9 Å for V", "note": "The lattice lengths are the unstrained crystal's, and the bare levels the strained film's.", "bare_work_function_eV": 4.58}, "fit": "4 cells of VH₂(111) on 2 of TaO₂(100), with [1-10] along [001], in 28.2 Å² and 78 atoms; the film is strained by −3.4% and −3.5% in the plane and +1.9% along its normal", "values": {"work_of_separation_J_per_m2": 1.24, "shortest_distance_across_A": 1.96, "contact_potential_eV": 0.24}, "standard_errors": {}, "definitions": {"work_of_separation_J_per_m2": "The energy to part the interface into two relaxed slabs, with the film still strained.", "shortest_distance_across_A": "The shortest distance between an atom of the substrate and one of the film.", "contact_potential_eV": "The film's work function less the substrate's, on the bare faces that join."}, "search": ["the learned potential PET-MAD, with D3's dispersion, relaxed 32 placings, and has a work of separation of 1.53 J/m² for this one", "TaO₂ ends, before relaxing and in one cell of its face, in O, Ta at 1.1 Å, O at 2.1 Å, O at 2.5 Å", "VH₂ ends, before relaxing and in one cell of its face, in H, V at 0.6 Å, H at 1.2 Å, H at 2.4 Å"], "other_endings": [], "bonding": "shortest distance across 1.96 Å (V–O, the film's atom first); contacts within 1.17 times their covalent radii and 0.7 Å of both atoms' shortest: V–O 7.1 per nm² at 1.96 Å, H–Ta 14.2 per nm² at 2.09–2.11 Å, V–Ta 7.1 per nm² at 2.63–2.66 Å", "structure": {"cell_A": [[-5.707, 0.0, 0.0], [-2.853, -4.948, 0.0], [0.0, 0.0, 35.84]], "symbols": "O Ta O O Ta O O Ta O O Ta O O Ta O O Ta O O Ta O O Ta O O Ta O O Ta O H V H H V H H V H H V H H V H H V H H V H H V H H V H H V H H V H H V H H V H H V H H V H H V H", "substrate_atoms": 30, "positions_from_the_learned_potential_A": [[-4.28, -4.56, 7.08], [-2.85, -0.05, 8.32], [-4.28, -1.33, 9.01], [-5.71, -3.67, 9.67], [-4.28, -2.49, 10.7], [-5.71, -1.33, 11.67], [-4.28, -3.85, 12.12], [-2.85, 0.0, 13.16], [-4.28, -1.14, 14.1], [-5.71, -3.53, 14.6], [-4.27, -2.48, 15.65], [-5.71, -1.34, 16.43], [-4.28, -3.86, 17.07], [-5.71, -4.91, 18.18], [-4.28, -1.28, 18.58], [-7.13, -4.56, 7.08], [-5.7, -0.05, 8.32], [-1.42, -1.33, 9.01], [-2.86, -3.67, 9.67], [-7.13, -2.49, 10.7], [-2.86, -1.33, 11.67], [-7.14, -3.85, 12.12], [0.0, 0.0, 13.16], [-1.43, -1.14, 14.1], [-2.86, -3.54, 14.59], [-1.44, -2.48, 15.65], [-2.86, -1.3, 16.44], [-7.14, -3.86, 17.07], [-2.86, -4.92, 18.18], [-1.43, -1.28, 18.58], [-7.13, -2.97, 28.76], [-5.7, -3.8, 27.91], [-5.7, -2.15, 27.31], [-5.7, -3.79, 26.16], [-5.71, -2.14, 25.5], [-7.13, -2.96, 24.85], [-5.7, -2.13, 23.7], [-7.13, -2.96, 23.07], [-5.71, -3.78, 22.45], [-7.13, -2.95, 21.28], [-5.7, -3.81, 20.61], [-5.71, -2.21, 20.0], [-4.27, -2.97, 28.76], [-2.85, -3.8, 27.91], [-2.85, -2.15, 27.31], [-2.85, -3.79, 26.16], [-2.85, -2.14, 25.5], [-4.28, -2.96, 24.85], [-2.85, -2.13, 23.7], [-4.28, -2.96, 23.07], [-2.85, -3.78, 22.45], [-4.28, -2.95, 21.28], [-2.85, -3.81, 20.61], [-2.85, -2.21, 20.0], [-5.7, -0.5, 28.76], [-4.27, -1.32, 27.91], [-7.13, -4.62, 27.31], [-4.28, -1.31, 26.16], [-7.13, -4.61, 25.5], [-5.7, -0.49, 24.85], [-7.13, -4.62, 23.7], [-5.71, -0.49, 23.03], [-4.28, -1.32, 22.4], [-5.71, -0.51, 21.25], [-4.28, -1.3, 20.53], [-7.1, -3.96, 19.42], [-2.85, -0.5, 28.76], [-1.42, -1.32, 27.91], [-4.28, -4.62, 27.31], [-1.42, -1.31, 26.16], [-4.28, -4.61, 25.5], [-2.85, -0.49, 24.85], [-4.28, -4.62, 23.7], [-2.85, -0.49, 23.03], [-1.43, -1.32, 22.4], [-2.85, -0.51, 21.25], [-1.43, -1.3, 20.53], [-4.26, -3.96, 19.42]], "relaxed_positions_A": [[-4.28, -4.56, 7.08], [-2.85, -0.05, 8.32], [-4.28, -1.33, 9.01], [-5.71, -3.67, 9.67], [-4.28, -2.49, 10.7], [-5.71, -1.33, 11.67], [-4.28, -3.85, 12.12], [-2.85, 0.0, 13.16], [-4.28, -1.15, 14.13], [-5.71, -3.56, 14.63], [-4.28, -2.47, 15.64], [-5.71, -1.39, 16.5], [-4.28, -3.87, 17.1], [-5.71, -4.79, 18.28], [-4.27, -1.19, 18.64], [-7.13, -4.56, 7.08], [-5.7, -0.05, 8.32], [-1.42, -1.33, 9.01], [-2.86, -3.67, 9.67], [-7.13, -2.49, 10.7], [-2.86, -1.33, 11.67], [-7.14, -3.85, 12.12], [0.0, 0.0, 13.16], [-1.43, -1.15, 14.13], [-2.86, -3.56, 14.63], [-1.43, -2.47, 15.64], [-2.85, -1.38, 16.48], [-7.14, -3.87, 17.1], [-2.86, -4.83, 18.26], [-1.44, -1.19, 18.64], [-7.12, -2.94, 28.88], [-5.7, -3.76, 28.04], [-5.7, -2.11, 27.43], [-5.7, -3.75, 26.28], [-5.7, -2.1, 25.62], [-7.13, -2.93, 24.97], [-5.71, -2.1, 23.82], [-7.14, -2.93, 23.19], [-5.71, -3.75, 22.54], [-7.14, -2.93, 21.37], [-5.7, -3.78, 20.71], [-5.71, -2.19, 20.02], [-4.27, -2.94, 28.88], [-2.85, -3.76, 28.04], [-2.85, -2.11, 27.43], [-2.85, -3.75, 26.28], [-2.85, -2.1, 25.62], [-4.28, -2.93, 24.97], [-2.86, -2.1, 23.82], [-4.28, -2.93, 23.19], [-2.85, -3.75, 22.53], [-4.28, -2.93, 21.37], [-2.85, -3.78, 20.7], [-2.85, -2.19, 20.03], [-5.7, -0.46, 28.88], [-4.27, -1.29, 28.04], [-7.13, -4.59, 27.43], [-4.27, -1.28, 26.28], [-7.13, -4.58, 25.62], [-5.7, -0.46, 24.97], [-7.14, -4.6, 23.81], [-5.71, -0.47, 23.12], [-4.28, -1.3, 22.47], [-5.71, -0.48, 21.33], [-4.28, -1.26, 20.6], [-7.15, -3.86, 19.49], [-2.84, -0.46, 28.88], [-1.42, -1.29, 28.04], [-4.27, -4.59, 27.43], [-1.42, -1.28, 26.28], [-4.28, -4.58, 25.62], [-2.85, -0.46, 24.97], [-4.28, -4.6, 23.81], [-2.85, -0.47, 23.12], [-1.43, -1.3, 22.47], [-2.85, -0.48, 21.33], [-1.43, -1.26, 20.6], [-4.27, -3.86, 19.49]], "largest_force_eV_per_A": 0.077}, "run_times": ["structure search with the learned potential PET-MAD and D3 (78 atoms): 162 s on 16 vCPUs (AMD EPYC).", "r²SCAN+rVV10 relaxation of a slab in our DFT code, 3 runs (30 to 78 atoms): 47 to 256 s each on 16 vCPUs (AMD EPYC, Intel Xeon).", "r²SCAN+rVV10 single point of a slab in our DFT code, 3 runs (30 to 78 atoms): 27 to 134 s each on 16 vCPUs (AMD EPYC)."]}